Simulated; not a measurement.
{"formula": "FeZn4", "space_group": "I4/m", "property": "relaxed structure and formation energy", "method": {"name": "r²SCAN", "program": "dft", "known_error": "On magnetic metals in our tests, it missed measured formation enthalpies by 0.08 eV per atom and volumes by 2% on average. Its competing phases and elements may have used any of our builds. Put on one zero, their energies agreed within 0.13 meV per atom in nine of ten, but about one magnetic run in fifty ended in another state."}, "notes": ["A learned potential took the relaxation's first steps, and DFT finished it. No distortion of lower symmetry was looked for, except any that an order of spins or orbitals brings, so the crystal may be unstable against one.", "The hull is built from a list of measured and predicted phases of these elements, in the same method. Most of those were relaxed by a learned potential and then loosely by DFT, which in a few left the potential's cell as it was.", "In our tests the cohesive energies of 22 transition metals missed by 0.4 eV per atom on average, and a compound carries its elements' errors in proportion.", "The states at the Fermi level are averaged over about 0.1 eV.", "The formation energy is relative to ferromagnetic bcc Fe and hcp Zn.", "Our list of phases has no other structure of this formula, so none was compared.", "r²SCAN puts the magnetic metals Cr, Fe and Co too low in energy beside many of their compounds, so one that has been made can seem unstable, most of all where that element is among its competing phases. In our tests, the formation energies of CoSb, Co₂P, Zr₂Co, HfCo₂, FeGe, FeSi and Cr₃Si lay about 0.1 to 0.2 eV per atom above measured ones, but those of Pt's alloys with Cr or Fe (CrPt₃, FePt, FePt₃ and Fe₃Pt) lay about as far below.", "r²SCAN can give a metal moments that are too large, or that the real one lacks, and can choose the wrong order."], "values": {"formation_energy_eV_per_atom": 0.031, "energy_above_hull_meV_per_atom": 52, "cohesive_energy_eV_per_atom": 2.08, "band_gap_eV": 0.0, "states_at_fermi_level_per_eV_per_atom": 0.38, "unenhanced_sommerfeld_coefficient_mJ_per_K2_per_mol_of_atoms": 0.89, "density_g_per_cm3": 7.87, "volume_Å3_per_atom": 13.4, "magnetic_order": "antiferromagnetic", "kind_of_order_is_decided_in_this_method": true, "net_moment_μB_per_formula_unit": 0.0, "dimensions_of_bonding": 3, "is_polar": false, "nearest_neighbours_Å": {"Zn–Zn": 2.61, "Fe–Zn": 2.64}, "neighbours": {"Fe": "12 Zn (8 at 2.64 and 4 at 2.68 Å) [cuboctahedron]", "Zn": "9 Zn at 2.61 to 2.72 Å and 3 Fe (2 at 2.64 and 1 at 2.68 Å) [cuboctahedron]"}, "shortest_distances_of_other_pairs_Å": {"Fe–Fe": 3.78}, "lowest_mixture_of_other_formulas": [{"formula": "Fe4Zn9", "space_group": "I-43m", "share_of_atoms": 0.544, "formation_energy_eV_per_atom": -0.031, "structure_is_from": "the Materials Project"}, {"formula": "FeZn13", "space_group": "C2/m", "share_of_atoms": 0.456, "formation_energy_eV_per_atom": -0.009, "structure_is_from": "the Materials Project"}], "energy_above_that_mixture_meV_per_atom": 52}, "structure": {"cell": {"a": 5.952, "c": 3.782}, "sites": [["Fe", "2a", 0, 0, 0], ["Zn", "8h", 0.2059, 0.4007, 0]], "relaxed_in": "r²SCAN", "before_relaxation": {"source": "a calculated one from the Alexandria database", "space_group": "I4/m", "cell": {"a": 6.062, "c": 3.744}, "sites": [["Fe", "2a", 0, 0, 0], ["Zn", "8h", 0.2077, 0.4007, 0]]}}, "run_times": {"relaxation_and_ground_state": ["The learned potential PET-OMat, first guess at the structure, which DFT may not use (5 atoms): 7 s on 4 vCPUs (Intel Xeon).", "r²SCAN single point, 6 runs: from 7 s (5 atoms, 768 k-points, light settings) to 24 s (5 atoms, 1,536 k-points, spin-polarised, light settings) on 4 vCPUs (Intel Xeon), summing to 89 s.", "r²SCAN single point, 5 runs (spin-polarised): from 5 s (10 atoms, 384 k-points, light settings) to 39 s (20 atoms, 384 k-points, light settings) on 16 vCPUs, summing to 77 s.", "r²SCAN relaxation, 3 runs (spin-polarised): from 8 s (10 atoms, 300 k-points, 5 steps) to 10 s (5 atoms, 648 k-points, 6 steps) on 16 vCPUs, summing to 27 s.", "r²SCAN single point with band energies (10 atoms, 648 k-points, bands at 222 k-points, spin-polarised): 10 s on 16 vCPUs (AMD EPYC).", "Together these used 37 vCPU-minutes."]}}